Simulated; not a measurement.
{"formula": "Ca2HfSnO6", "space_group": "P2_1/c", "property": "Seebeck coefficient against doping and temperature", "of": {"carriers": "holes"}, "method": {"name": "Boltzmann equation at a constant relaxation time, on r²SCAN's bands with spin–orbit coupling", "program": "The DFT code and BoltzTraP2 26.3.1", "known_error": "In our only tests with gaps over 1 eV in r²SCAN, on three oxides and TiCoSb, whose gaps reach 2.2 eV, it fell short of all 14 measured coefficients, typically by a third."}, "notes": ["BoltzTraP2 interpolated the bands from 257 k-points that symmetry leaves distinct, and misses further points near the edges by about 3 meV.", "Each mass is that of one parabolic band with as many holes and the same conductivity or Seebeck coefficient.", "The values without an axis are for grains of all orientations side by side. In so low a symmetry the axes are the conductivity's principal ones, which are found anew at each doping and temperature.", "While one sign of carrier conducts, the coefficient depends on how the relaxation time changes with energy, and not on its length. The second set of values has scattering in proportion to the density of states, which in doped crystals missed measurements by more, nearly always falling short, and sometimes had the wrong sign.", "Doping only moves the Fermi level in the static crystal's bands, which is crude at 10²¹ per cm³. Phonon drag and polarons are left out, and whether the crystal can be so doped or so heated isn't calculated.", "The remaining notes are on the crystal's structure and ground state.", "The gap in r²SCAN is typically 20 to 30% too narrow, by our tests."], "caution": "Some of these results are doubtful; see the notes after them.", "structure": {"cell": {"a": 5.535, "b": 5.707, "c": 9.663, "beta": 124.79}, "sites": [["Ca", "4e", 0.2644, 0.051, 0.751], ["Hf", "2a", 0, 0, 0], ["Sn", "2d", 0.5, 0, 0.5], ["O", "4e", 0.1489, 0.0371, 0.2511], ["O", "4e", 0.2548, 0.7017, 0.0545], ["O", "4e", 0.3551, 0.2023, 0.053]], "relaxed_in": "r²SCAN", "starting_structure": "a calculated one from the Alexandria database"}, "values": {"net_doping_per_cm3": [1e+18, 1e+19, 1e+20, 1e+21], "seebeck_coefficient_microvolt_per_K": {"300 K": [778, 580, 382, 193], "600 K": [860, 662, 464, 268], "900 K": [907, 708, 510, 313]}, "seebeck_coefficient_with_scattering_by_density_of_states_microvolt_per_K": {"300 K": [697, 499, 304, 126], "600 K": [804, 606, 408, 215], "900 K": [865, 667, 469, 274]}, "seebeck_coefficient_by_axis_microvolt_per_K": {"best conducting": {"300 K": [757, 559, 361, 214], "600 K": [873, 675, 477, 280], "900 K": [911, 713, 515, 317]}, "second": {"300 K": [801, 603, 405, 171], "600 K": [847, 648, 450, 256], "900 K": [900, 702, 503, 307]}, "third": {"300 K": [780, 581, 384, 192], "600 K": [858, 660, 462, 265], "900 K": [908, 709, 511, 314]}}, "conductivity_over_relaxation_time_1e18_per_ohm_m_s": {"300 K": [0.006, 0.06, 0.59, 5.3], "600 K": [0.0036, 0.036, 0.36, 3.4], "900 K": [0.0026, 0.026, 0.26, 2.5]}, "conductivity_over_relaxation_time_by_axis_1e18_per_ohm_m_s": {"best conducting": {"300 K": [0.0069, 0.069, 0.68, 5.8], "600 K": [0.0043, 0.043, 0.43, 4.1], "900 K": [0.0032, 0.032, 0.32, 3.2]}, "second": {"300 K": [0.0062, 0.062, 0.61, 5.8], "600 K": [0.0036, 0.036, 0.36, 3.3], "900 K": [0.0025, 0.025, 0.25, 2.4]}, "third": {"300 K": [0.0048, 0.048, 0.48, 4.3], "600 K": [0.0029, 0.029, 0.28, 2.7], "900 K": [0.0021, 0.021, 0.21, 2.0]}}, "fermi_level_below_the_valence_band_top_eV": {"300 K": [-0.17, -0.11, -0.05, 0.02], "600 K": [-0.41, -0.29, -0.17, -0.05], "900 K": [-0.67, -0.49, -0.31, -0.13]}, "conductivity_mass_in_electron_masses": {"300 K": [4.7, 4.7, 4.8, 5.3], "600 K": [7.9, 7.9, 7.9, 8.4], "900 K": [11, 11, 11, 11]}, "seebeck_mass_in_electron_masses": {"300 K": [9.1, 9.1, 9.1, 9.0], "600 K": [8.6, 8.6, 8.6, 8.5], "900 K": [8.2, 8.2, 8.2, 8.1]}, "highest_power_factor_over_relaxation_time_1e10_W_per_m_K2_s": {"300 K": 20, "600 K": 24, "900 K": 25}, "doping_at_that_power_factor_per_cm3": {"300 K": 1e+21, "600 K": 1e+21, "900 K": 1e+21}, "seebeck_coefficient_at_that_power_factor_microvolt_per_K": {"300 K": 193, "600 K": 268, "900 K": 313}, "gap_of_these_bands_eV": 5.08}, "ground_state": {"method": "r²SCAN", "program": "dft", "energy_above_hull_meV_per_atom": 0, "magnetic_order": "none"}, "notes_on_the_results": {"notes": ["The bands have a gap of 5.08 eV, against a gap of 5.10 eV without spin–orbit coupling.", "Within 0.3 eV of their top, the valence bands have maxima at the zone-boundary point k = (0.5, 0, 0) (one valley), at the zone-boundary point k = (0, 0.5, 0.5) (one valley, 0.01 eV lower), at the zone-boundary point k = (0.5, 0, 0) (one valley, 0.02 eV lower), at the zone-boundary point k = (0, 0.5, 0.5) (one valley, 0.04 eV lower) and further off at other points. Here k is in the reciprocal axes of the conventional cell. Valleys with a barrier of under 15 meV between them count as one.", "The highest power factor is sought among the dopings of 10¹⁷ to 10²¹ per cm³ that give the coefficient the carriers' own sign, and leave the Fermi level within 0.5 eV of the gap. At 300, 600 and 900 K it is still rising at one of those limits."]}, "run_times": {"this_property": ["r²SCAN+SOC single point with band energies, 4 runs (20 atoms, 36 k-points): from 53 s (bands at 40 k-points) to 95 s (bands at 104 k-points) on 16 vCPUs (Intel Xeon), summing to 5.0 min.", "BoltzTraP2, band interpolation and Boltzmann transport (20 atoms, 21 bands, 257 irreducible k-points): 7 s on 4 vCPUs (Intel Xeon).", "BoltzTraP2, band interpolation and search for valleys (20 atoms, 21 bands, 257 irreducible k-points): 3 s on 4 vCPUs (Intel Xeon).", "Together these used 81 vCPU-minutes."]}}